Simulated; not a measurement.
{"formula": "Sn3As2Se6", "space_group": "P-3", "property": "surface energy and work function", "of": {"face": "(0 0 0 1)", "termination": "Sn, with 3 Se at 0.92 Å beneath it as cut"}, "method": {"name": "r²SCAN+rVV10 on a slab", "program": "dft", "known_error": "In our r²SCAN tests, work functions were 0.2 eV too low on average and up to 0.7 (37 faces of 16 crystals), and five elements' mean surface energies within 21% of measurement; compounds' are untested."}, "notes": ["The surface stress is rough: in our test on one face of a metal, it went from 0.8 to 1.9 N/m with the mesh and the thickness.", "The cut breaks 13.2 Sn–Se (3.00 Å) bonds per nm², for the two new faces together.", "The slab is bare and stoichiometric. A learned potential (PET-OMat) chose its cut and starting positions, from which r²SCAN+rVV10 relaxed it. A reconstruction may have been missed, and no other thickness was tried.", "The values leave out spin–orbit coupling."], "caution": "Some of these results are doubtful; see the notes after them.", "values": {"surface_energy_J_per_m2": 0.33, "work_function_eV": 3.98, "tensile_surface_stress_averaged_over_directions_N_per_m": 0.1, "outer_atoms_move_out_from_slab_middle_A": {"Sn": -0.51}}, "structure": {"cell": {"a": 7.239, "c": 6.734}, "sites": [["Sn", "1a", 0, 0, 0], ["Sn", "2d", "1/3", "2/3", 0.4074], ["As", "2d", "1/3", "2/3", 0.9157], ["Se", "6g", 0.0805, 0.355, 0.7299]], "relaxed_in": "r²SCAN+rVV10", "starting_structure": "a calculated one from the Alexandria database", "slab": {"atoms": 22, "thickness_A": 13.5, "surface_cell": {"a": 7.24, "b": 7.24, "gamma": 120.0}}}, "ground_state": {"method": "r²SCAN+rVV10", "program": "dft", "energy_above_hull_meV_per_atom": 128, "magnetic_order": "none"}, "notes_on_the_results": {"notes": ["The slab has a gap of 0.13 eV, at whose middle the Fermi level is taken.", "The atoms of so soft a crystal can stay where the learned potential left them, with forces under the limit, so the outer atoms' moves are unsure.", "Another cut of this face gives 0.28 J/m².", "The remaining notes are on the crystal's structure and ground state.", "The ground state's bands, in r²SCAN+rVV10, touch or overlap only slightly, and that functional can close a real gap."]}, "run_times": {"this_property": ["The learned potential PET-OMat, first guess at the structure, which DFT may not use (11 atoms): 9 s on 4 vCPUs (AMD EPYC).", "The learned potential PET-OMat, screening and relaxations of candidate slabs, 3 runs (at most 112 atoms): from 38 s (1 face) to 3.9 min (14 faces) on 16 vCPUs, summing to 5.2 min.", "r²SCAN+rVV10 relaxation in a fixed cell, 4 runs (cell with vacuum): from 29 s (22 atoms, 25 k-points, 7 steps) to 7.2 min (44 atoms, 15 k-points, 21 steps) on 16 vCPUs (Intel Xeon), summing to 11 min.", "r²SCAN+rVV10 single point, 8 runs: from 14 s (11 atoms, 640 k-points) to 3.0 min (22 atoms, 400 k-points) on 16 vCPUs (Intel Xeon), summing to 10 min.", "r²SCAN+rVV10 single point with band energies, 3 runs (cell with vacuum): from 28 s (22 atoms, 64 k-points, bands at 8 k-points) to 2.0 min (44 atoms, 40 k-points, bands at 17 k-points) on 16 vCPUs (Intel Xeon), summing to 3.9 min.", "Together these used 8.1 vCPU-hours.", "These runs were for 4 cuts of its faces together."]}}